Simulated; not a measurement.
{"material": "amorphous Co₅₅Fe₂₁Zr₁₄B₁₀", "nominal_atomic_percent": {"B": 10.0, "Co": 55.0, "Fe": 21.0, "Zr": 14.0}, "how_its_cells_were_made": "The learned potential PET-OMat-S 1.0 cooled 4 melts of about 100 atoms (starting temperature 3200 to 3500 K) at 89 to 96 K/ps, with its pressure corrected to DFT's, to 45% of their starting temperature, and then to 300 K in a few ps. VASP, in r²SCAN at one k-point, with collinear spin from a ferromagnetic start, then relaxed each glass's atoms and volume at 0 K. So fast a quench leaves more disorder than a real glass has, and the composition may really crystallise or unmix.", "cell": "Number 4 of 4. One cell's values scatter about the glass's.", "atoms_in_the_cell": {"B": 10, "Co": 56, "Fe": 21, "Zr": 14}, "structure": {"method": "A learned potential's quench, relaxed in r²SCAN by VASP.", "cubic_cell_side_angstrom": 10.696, "positions_angstrom": {"B": [[5.58, 1.89, 5.09], [2.45, 2.61, 4.67], [9.94, 2.6, 5.38], [5.38, 5.84, 7.63], [6.07, 1.02, 8.51], [8.74, 5.84, 6.71], [1.76, 7.1, 5.68], [3.98, 6.83, 3.14], [7.74, 1.85, 8.42], [2.32, 2.49, 2.92]], "Co": [[6.82, 9.84, 8.06], [2.68, 1.07, 1.48], [5.12, 5.32, 4.22], [8.61, 7.43, 5.5], [7.84, 9.97, 3.48], [10.35, 4.86, 5.27], [6.93, 1.68, 3.45], [4.25, 5.09, 2.08], [9.63, 1.07, 3.86], [6.68, 8.26, 1.95], [9.47, 6.89, 8.77], [0.53, 1.33, 8.95], [1.8, 5.39, 6.77], [4.59, 1.06, 2.56], [5.44, 6.68, 9.48], [10.37, 4.88, 7.69], [0.52, 9.31, 8.54], [4.89, 4.27, 8.92], [10.14, 10.06, 2.3], [10.02, 10.63, 10.5], [4.25, 1.9, 8.62], [8.59, 8.99, 9.38], [8.93, 2.11, 10.05], [6.37, 2.61, 9.73], [2.53, 0.62, 9.87], [7.07, 9.32, 5.86], [10.25, 3.94, 9.87], [8.45, 3.86, 6.18], [1.02, 9.12, 5.84], [6.41, 4.06, 2.56], [0.13, 7.03, 4.44], [6.33, 2.76, 7.24], [4.89, 0.43, 10.53], [4.04, 9.38, 5.73], [9.13, 0.36, 8.34], [3.46, 6.04, 8.23], [8.96, 7.8, 2.96], [6.53, 2.12, 1.18], [3.76, 1.11, 4.83], [1.27, 6.65, 8.85], [5.07, 8.0, 7.45], [6.67, 5.65, 6.22], [0.56, 3.03, 3.82], [2.77, 8.0, 4.29], [3.39, 5.61, 10.52], [1.02, 5.47, 0.09], [9.1, 5.62, 0.26], [2.38, 6.79, 1.78], [5.92, 8.96, 10.3], [7.36, 0.32, 10.11], [1.44, 9.92, 0.89], [5.24, 0.63, 6.64], [4.99, 7.05, 1.13], [9.75, 9.45, 4.68], [4.44, 10.02, 8.44], [8.54, 1.04, 1.66]], "Fe": [[2.54, 8.16, 7.33], [9.22, 9.18, 7.04], [6.32, 10.54, 1.7], [8.3, 3.64, 1.06], [9.78, 2.61, 7.65], [8.81, 3.22, 3.58], [6.05, 4.91, 0.3], [4.35, 3.1, 3.55], [7.32, 7.39, 7.79], [7.48, 7.18, 10.51], [6.58, 3.6, 4.88], [7.51, 6.05, 2.05], [8.14, 5.51, 4.28], [2.1, 4.13, 1.63], [1.15, 3.02, 6.25], [8.33, 9.41, 0.98], [3.95, 6.52, 5.9], [10.59, 0.59, 6.31], [0.95, 8.4, 2.81], [10.69, 7.13, 6.83], [5.69, 10.51, 4.31]], "Zr": [[4.11, 2.92, 0.48], [2.0, 3.56, 8.93], [1.55, 0.29, 3.89], [7.9, 1.07, 5.93], [2.47, 0.54, 7.12], [2.3, 5.09, 4.16], [7.72, 4.63, 8.72], [3.87, 9.21, 2.21], [10.37, 5.3, 2.45], [6.03, 7.64, 4.36], [0.24, 2.11, 1.29], [4.07, 3.6, 6.37], [3.05, 8.37, 9.98], [10.55, 7.87, 0.33]]}}, "density": {"method": "The volume that VASP's r²SCAN gave after the learned potential's quench.", "known_error": "Against 31 measured amorphous metals it was 3% high on average, and its root-mean-square error in a change was 9%.", "g_per_cm3": 7.95}}